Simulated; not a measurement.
{"formula": "YAu2Zn2Ga2", "space_group": "R-3m", "property": "optical response and colour of a metal", "method": {"name": "r²SCAN", "program": "dft", "known_error": "In our tests on 21 metals, its reflectance near 633 nm missed the measured one by 4 percentage points in the median, but by 19 to 28 in copper, TiN and AuAl₂, and in an earlier test by 38 in VN."}, "notes": ["The spectrum is that of independent particles, without local fields or spin–orbit coupling. The free electrons' damping isn't calculated, but taken as 0.1 eV. The transitions between bands are smeared by 0.1 eV, and their lifetimes, which would smooth peaks and dips, are left out.", "A reflectance is a flat surface's at normal incidence, and the colour is that of its mirror reflection in daylight. They and ε are means over polarisations. The film is free-standing and has that mean ε, and the sunlight is AM1.5G. The sphere is far smaller than the wavelength, and a value for a range is a mean over photon energy. The dip is the lowest clear local minimum from 390 to 750 nm, and its place is only rough.", "r²SCAN puts the filled d bands of Au too high, so any transitions from them begin too low, in a true metal by some tenths of an eV.", "The lowest plasmon is taken as the first energy at which ε₁ rises through zero with an ε₂ under 2, or under 5 if that zero is sharp. The strongest peak of energy loss can lie far higher. Over 8 eV ε₁ often grazes zero, so the plasmon can be many eV wide, and another zero could have counted. Its energy hasn't been tested against measurement."], "structure": {"cell": {"a": 4.341, "c": 23.402}, "sites": [["Y", "3a", 0, 0, 0], ["Au", "6c", 0, 0, 0.4271], ["Zn", "6c", 0, 0, 0.1409], ["Ga", "6c", 0, 0, 0.2576]], "relaxed_in": "r²SCAN", "starting_structure": "a calculated one from the Alexandria database"}, "values": {"unscreened_plasma_energy_of_free_electrons_eV": 5.61, "least_unscreened_plasma_energy_over_polarisations_eV": 4.63, "polarisation_of_plasmon_and_onset": "across c", "lowest_plasmon_eV": 12.96, "interband_onset_eV": null, "reflectance_percent": {"450 nm": 48, "550 nm": 50, "633 nm": 54, "650 nm": 56}, "permittivity_at_633_nm": {"ε1": -4.3, "ε2": 13}, "dip_in_reflectance": {"wavelength_nm": 500, "reflectance_percent": 47}, "interband_ε2": {"0.5 eV": 56, "0.75 eV": 62, "1 eV": 39, "1.25 eV": 27, "1.5 eV": 20, "2 eV": 13, "3 eV": 15, "5 eV": 6.1}, "plasmonic_quality_−ε1/ε2_at_633_nm": 0.32, "colour_CIELAB": {"L*": 76, "a*": 4, "b*": 2, "C*": 4}, "sunlight_absorbed_by_an_opaque_piece_percent": 37, "daylight_through_a_10_nm_film_percent": 32, "width_of_hyperbolic_range_eV": 0.0, "absorption_of_a_small_sphere_in_water_um2_per_um3": {"400 to 700 nm": 17, "700 to 1350 nm": 4.9}, "mean_interband_ε2_from_800_to_2500_nm": 42}, "ground_state": {"method": "r²SCAN", "program": "dft", "energy_above_hull_meV_per_atom": 84, "magnetic_order": "none"}, "notes_on_the_results": {"notes": ["The free electrons' plasma energy is 5.61 eV (6.0 across c and 4.6 along c). The plasmon is given for light polarised across c, where the crystal conducts best. That polarisation's ε₁ first rises through zero at 2.52 eV, but with an ε₂ of 13 that is too damped to count as a plasmon. The lowest zero that is sharp, or has little loss, is the plasmon at 12.96 eV.", "Up to 8 eV, the mean ε₂ of the transitions between bands has local peaks of 72 at 0.6 eV and 19 at 3.3 eV. For light polarised across c, the ε₂ of the transitions between bands is already over 1 at 0.3 eV, the lowest energy that is looked at, so no onset is given. A clear window, in which it stays under 1 just above the plasmon, is looked for only where the plasmon lies under 5 eV.", "At 633 nm, by axis, ε is −6.6 + 14i across c and 0.28 + 12i along c. Depending on the polarisation, it reflects 59% across c and 45% along c, a contrast of 15 points by the unrounded values.", "The absorption of a small sphere of it in water has no strong, clear peak between 0.5 and 5 eV, but rises to 82 μm² per μm³ by 5 eV. The sphere's plasmon needs ε₁ near −3.5 and a small ε₂.", "From 1.95 eV to 2.51 eV, ε₁ is negative for one polarisation and positive for another, and that is the widest of several such stretches. But to count as hyperbolic it has to be larger in size than ε₂ in both, and no such range is 0.05 eV wide. Within that stretch it comes nearest at 2.29 eV, where ε is −3.2 + 13i across c and 3.4 + 13i along c."]}, "run_times": {"this_property": ["r²SCAN single point with independent-particle optics (7 atoms, 500 k-points, 94 bands, k·p interpolation between the k-points): 31 s on 4 vCPUs (AMD EPYC)."]}}